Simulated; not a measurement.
{"formula": "CaInCr2O8", "space_group": "I-4m2", "property": "band gap and magnetic moments under pressure", "method": {"name": "r²SCAN+U (U = 1 eV on Cr), from cells of slightly less and more volume with the shape and atoms relaxed, at 0 K", "program": "dft", "known_error": "In our tests of r²SCAN on nine mostly stiff crystals without moments, the gap's dE/d ln V was on average 1.0 eV from the measured one and its dE/dP 7 meV per GPa, though a soft crystal's error per GPa can be many times that, and those tests say nothing of a magnet's slopes."}, "notes": ["The remaining notes are on the crystal's structure and ground state.", "r²SCAN+U can choose the wrong magnetic order, or give one to a crystal that really has none."], "caution": "Some of these results are doubtful; see the notes after them.", "values": {"gap_slope_with_pressure_meV_per_GPa": -36.4, "gap_slope_with_log_volume_eV": 3.47, "least_direct_gap_slope_with_log_volume_eV": 3.25, "log_moment_slope_with_log_volume": 0.27, "hydrostatic_bulk_modulus_GPa": 95.2}, "structure": {"cell": {"a": 7.122, "c": 6.114}, "sites": [["Ca", "2a", 0, 0, 0], ["In", "2c", 0, 0.5, 0.25], ["Cr", "2b", 0, 0, 0.5], ["Cr", "2d", 0, 0.5, 0.75], ["O", "8i", 0.1849, 0, 0.6613], ["O", "8i", 0.32, 0, 0.0715]], "relaxed_in": "r²SCAN+U (U = 1 eV on Cr)", "starting_structure": "a calculated one from the Alexandria database"}, "ground_state": {"method": "r²SCAN+U", "program": "dft", "energy_above_hull_meV_per_atom": 101, "band_gap_eV": 0.52, "magnetic_order": "antiferromagnetic"}, "notes_on_the_results": {"notes": ["With 2% less and more volume (steps of 0.02 in ln V), and the shape and atoms relaxed, in the same magnetic order, the pressure changes by +2.05 and −1.76 GPa, which is a bulk modulus of 95.2 GPa. Each 1% of volume changes a by 0.44% and c by 0.12%.", "The r²SCAN+U gap changes by −69 meV when squeezed and by +70 meV when stretched, so dE/d ln V is 3.47 eV and dE/dP is −36.4 meV per GPa.", "The least direct gap changes by −63 meV when squeezed and by +67 meV when stretched, so its dE/d ln V is 3.25 eV and its dE/dP is −34.1 meV per GPa.", "The integral of the spin density's size, which is 0.11 μB per atom, changes by −0.49% when squeezed and by +0.57% when stretched, so d ln m/d ln V is 0.27.", "Its elastic constants didn't settle whether the structure is mechanically stable, and these results are for it with its symmetry kept.", "The remaining notes are on the crystal's structure and ground state.", "In our tests on oxides of tetravalent or pentavalent Cr, so narrow a gap in r²SCAN with a U was typically a quarter of HSE06's. So it may be several times too narrow, though the only one that we could set against measurement was too wide."]}, "run_times": {"this_property": ["r²SCAN+U relaxation in a fixed cell, 9 runs (24 atoms, 128 k-points, spin-polarised): from 33 s (4 steps) to 2.2 min (7 steps) on 16 vCPUs, summing to 10 min.", "r²SCAN+U single point with band energies, 3 runs (24 atoms, 128 k-points, spin-polarised): from 27 s (bands at 57 k-points) to 49 s (bands at 58 k-points) on 16 vCPUs, summing to 1.9 min.", "Together these used 3.3 vCPU-hours."]}}